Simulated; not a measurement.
{"formula": "Li2B4O7", "space_group": "I4_1cd", "property": "the elastic constants, and the bulk, shear and Young's moduli, in HSE06", "method": {"name": "small strains in HSE06, starting from the crystal as relaxed in HSE06", "program": "dft", "run_in": "HSE06", "as_run": ["The DFT code strained the relaxed crystal in HSE06. Its stresses are corrected for a coarse k-mesh by runs of r²SCAN."], "by_quantity": ["bulk modulus: HSE06, Hill's mean"], "in_general": "The crystal is relaxed in HSE06, with D3 dispersion if its ground state is in HSE06+D3 or has layers, chains or molecules, and strained slightly along each independent direction, in its magnetic order. Each cell's atoms are relaxed on a coarse k-mesh, and r²SCAN's change of stress on a fine one corrects for that, except in magnetic, correlated or nearly gapless insulators. The moduli are Hill's means at 0 K. The DFT code relaxes the crystal and each strained cell's atoms, and gives the stresses. Our own scripts combine them and fit the constants."}, "notes": ["The DFT code strained the relaxed crystal in HSE06. Its stresses are corrected for a coarse k-mesh by runs of r²SCAN."], "values": {"bulk_modulus_in_HSE06_in_GPa": 42, "shear_modulus_in_HSE06_in_GPa": 45, "Young's_modulus_in_HSE06_in_GPa": 99}, "structure": {"cell": {"a": 9.468, "c": 10.748}, "sites": [["Li", "16b", 0.1676, 0.1817, 0], ["B", "16b", 0.0473, 0.1136, 0.7503], ["B", "16b", 0.0792, 0.3312, 0.6171], ["O", "8a", 0, 0, 0.1739], ["O", "16b", 0.0631, 0.3465, 0.0965], ["O", "16b", 0.0748, 0.1748, 0.3197], ["O", "16b", 0.1279, 0.2215, 0.6855]], "relaxed_in": "HSE06", "starting_structure": "a measured one from the Crystallography Open Database"}, "notes_on_the_results": {"notes": ["Elastic constants in GPa (atoms relaxed under strains of about 1%, x along a and y in the plane of a and b): C₁₁ = 130, C₁₂ = 7.5, C₁₃ = 26.1, C₃₃ = 42.2, C₄₄ = 58.0, C₆₆ = 58.8.", "A polycrystal, by Hill's mean: bulk modulus 42.3 GPa, shear modulus 44.6 GPa, Young's modulus 99.1 GPa, Poisson's ratio 0.11.", "Held at the hybrid's lattice and not its own, and with its atoms relaxed, r²SCAN gives a bulk modulus of 38.3 GPa and a shear modulus of 43.8 GPa."]}, "run_times": {"this_calculation": ["r²SCAN relaxation in a fixed cell for the elastic constants, 5 runs (52 atoms, 45 k-points): from 53 s to 3.0 min (both of those: 8 steps) on 16 vCPUs, summing to 11 min.", "HSE06 relaxation in a fixed cell for the elastic constants, 4 runs (52 atoms, 2×2×2 k-mesh): from 3.3 min (5 steps) to 8.4 min (6 steps) on 16 vCPUs, summing to 25 min.", "r²SCAN single point for the elastic constants, 4 runs (52 atoms, 2×2×2 k-mesh): 12 to 15 s each on 4 vCPUs (Intel Xeon), summing to 54 s.", "r²SCAN single point for the elastic constants, 4 runs (52 atoms, 45 k-points): 7 to 24 s each on 16 vCPUs, summing to 58 s.", "Together these used 9.7 vCPU-hours."]}}